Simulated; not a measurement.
{"formula": "Sr2CeNpP4", "space_group": "P2/m", "property": "magnetic ground state among collinear orders", "method": {"name": "r²SCAN+rVV10", "program": "dft", "known_error": "On compounds of Ce, Yb and the actinides in our tests, it told rightly whether a magnet has a net moment or is an antiferromagnet in 29 of 41, and gave moments to 30 of 43 that have no magnetic order."}, "notes": ["The moments are spins alone, and a site's is that within a sphere whose radius is about 0.4 of its atom's shortest bond.", "A label such as P1 counts that element's sites, in the structure's order.", "The values with spin–orbit coupling rest on a further run, with no atom moved and the spins started along c. All the others leave it out. A small change in an actinide's spin doesn't show that the coupling matters little.", "r²SCAN leaves the 4f electron of trivalent Ce at the Fermi level, which can make an insulator a metal. A partly filled 4f shell has several states in r²SCAN, and a calculation can end in one that is up to 0.1 eV per atom above the lowest.", "A partly filled 5f shell has several states in r²SCAN, and a calculation can end in one that is up to 0.1 eV per atom above the lowest, with another gap and another ranking of the magnetic orders.", "The moments on neptunium are the spins alone, without the orbital moment, which opposes the spin and is usually as large or larger. The real moments on neptunium, and their order, may be quite different, or they may vanish.", "The fillings of the 5f orbitals in these states weren't compared, so some of the difference between them may not be a coupling of the spins."], "caution": "Some of these results are doubtful; see the notes after them.", "values": {"magnetic_order": "antiferromagnetic", "kind_of_order_is_decided_in_this_method": true, "net_moment_μB_per_formula_unit": 0.0, "site_moments_μB": {"Np": [3.04, -3.04], "P1": [0.04, -0.04]}, "with_spin_orbit": {"sizes_of_spin_moments_μB": {"Np": 2.83}}, "without_it_on_the_same_k_points": {"sizes_of_spin_moments_μB": {"Np": 3.04}}, "list_of_orders": [{"order": "the ground state's order (spins opposed in all of the Np–Np pairs at 4.17 Å, all at 7.20 Å and none at 7.37 Å)", "energy_meV_per_magnetic_atom": -16.3}, {"order": "spins opposed in all of the Np–Np pairs at 4.17 Å, half at 7.20 Å and none at 7.37 Å", "energy_meV_per_magnetic_atom": -16.1}, {"order": "spins opposed in all of the Np–Np pairs at 4.17 Å, none at 7.20 Å and none at 7.37 Å", "energy_meV_per_magnetic_atom": -15.7}, {"order": "spins opposed in all of the Np–Np pairs at 4.17 Å, half at 7.20 Å and half at 7.37 Å", "energy_meV_per_magnetic_atom": -15.6}, {"order": "parallel spins", "energy_meV_per_magnetic_atom": 0}]}, "structure": {"cell": {"a": 7.258, "b": 4.181, "c": 7.295, "beta": 109.26}, "sites": [["Sr", "1a", 0, 0, 0], ["Sr", "1e", 0.5, 0.5, 0], ["Ce", "1f", 0, 0.5, 0.5], ["Np", "1g", 0.5, 0, 0.5], ["P", "2m", 0.2422, 0, 0.7169], ["P", "2n", 0.2636, 0.5, 0.2838]], "relaxed_in": "r²SCAN+rVV10", "starting_structure": "a calculated one from the Alexandria database"}, "ground_state": {"method": "r²SCAN+rVV10", "program": "dft", "energy_above_hull_meV_per_atom": 11}, "notes_on_the_results": {"notes": ["By their coarse meshes of k-points, the list's energies can be several meV off.", "Spins are opposed in all of the Np–Np pairs at 4.18 Å. The spins form alternating (110) layers, 3.6 Å apart.", "This is the lowest state found from 11 collinear starts. The list's distances and energies, per Np, are from rougher runs with fewer k-points, on the structure relaxed from parallel spins. With the two compared states relaxed and with the full k-points, this state lies 27 meV per Np below parallel spins. The list leaves out further states, from −15.2 up. In the list, the state at 0 is a metal.", "At its size, the gap in r²SCAN+rVV10 is typically 20 to 40% too narrow, by our tests, and can be under half the real one.", "Its Ce comes out tetravalent, with no moment, which is doubtful in a compound without N, O, F or Cl: in our tests Ce was trivalent in all 30 such compounds that had a gap and a measured structure, though most of their formulas ask for that. So the real crystal, if it exists, may have moments on Ce, and then a narrower gap or none, whatever the method's usual error."]}}